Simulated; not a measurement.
{"formula": "HfTa2Ru3", "space_group": "P4/mmm", "property": "relaxed structure and formation energy", "method": {"name": "r²SCAN", "program": "our DFT code", "known_error": "On alloys and other crystals with few anions or none in our tests, it missed measured formation enthalpies by 0.05 eV per atom and volumes by 1.5% on average. Its competing phases and elements may have used any of our builds. Put on one zero, their energies agreed within 0.13 meV per atom in nine of ten, but about one magnetic run in fifty ended in another state."}, "notes": ["A learned potential took the relaxation's first steps, and DFT finished it. No distortion of lower symmetry was looked for, except any that an order of spins or orbitals brings, so the crystal may be unstable against one.", "The values with spin–orbit coupling rest on a further run, with no atom moved and the spins started along c. All the others leave it out. In our tests on six compounds, our DFT code and VASP differed by 0.01 eV per atom on average in the coupling's effect on the formation energy.", "The hull is built from a list of measured and predicted phases of these elements, in the same method. Most of those were relaxed by a learned potential and then loosely by DFT, which in a few left the potential's cell as it was.", "In our tests the cohesive energies of 22 transition metals missed by 0.4 eV per atom on average, and a compound carries its elements' errors in proportion.", "The states at the Fermi level are averaged over about 0.1 eV.", "A label such as Ru1 counts that element's sites, in the structure's order.", "The formation energy is relative to hcp Hf, bcc Ta and hcp Ru.", "Our list of phases has no other structure of this formula, so none was compared.", "The magnetic orders were compared without spin–orbit coupling, which is strong on Ru, and can change which is lowest.", "r²SCAN can give a metal moments that are too large, or that the real one lacks, and can choose the wrong order."], "caution": "Some of these results are doubtful; see the notes after them.", "values": {"formation_energy_eV_per_atom": -0.506, "energy_above_hull_meV_per_atom": 67, "cohesive_energy_eV_per_atom": 7.37, "band_gap_eV": 0.0, "states_at_fermi_level_per_eV_per_atom": 0.81, "unenhanced_sommerfeld_coefficient_mJ_per_K2_per_mol_of_atoms": 1.91, "density_g_per_cm3": 14.49, "volume_Å3_per_atom": 16.11, "magnetic_order": "ferromagnetic", "kind_of_order_is_decided_in_this_method": false, "net_moment_μB_per_formula_unit": 1.0, "formation_energy_with_spin_orbit_eV_per_atom": -0.518, "band_gap_with_spin_orbit_eV": 0.0, "states_at_fermi_level_with_spin_orbit_per_eV_per_atom": 0.82, "dimensions_of_bonding": 3, "is_polar": false, "nearest_neighbours_Å": {"Ta–Ru": 2.73, "Hf–Ru": 2.79}, "neighbours": {"Hf": "8 Ru at 2.79 Å, 4 Hf at 3.17 Å and 2 Ta at 3.23 Å", "Ta": "8 Ru (4 at 2.73 and 4 at 2.74 Å), 5 Ta (1 at 3.15 and 4 at 3.17 Å) and 1 Hf at 3.23 Å", "Ru1": "8 Ta at 2.74 Å and 6 Ru (2 at 3.14 and 4 at 3.17 Å)", "Ru2": "4 Ta at 2.73 Å, 4 Hf at 2.79 Å and 5 Ru (1 at 3.14 and 4 at 3.17 Å)"}, "lowest_mixture_of_other_formulas": [{"formula": "TaRu", "space_group": "P2/m", "share_of_atoms": 0.667, "formation_energy_eV_per_atom": -0.429, "structure_is_from": "our own calculations"}, {"formula": "HfRu", "space_group": "Pm-3m", "share_of_atoms": 0.333, "formation_energy_eV_per_atom": -0.864, "structure_is_from": "the Materials Project"}], "energy_above_that_mixture_meV_per_atom": 67}, "structure": {"cell": {"a": 3.172, "c": 9.608}, "sites": [["Hf", "1a", 0, 0, 0], ["Ta", "2g", 0, 0, 0.3362], ["Ru", "1d", 0.5, 0.5, 0.5], ["Ru", "2h", 0.5, 0.5, 0.1733]], "relaxed_in": "r²SCAN", "before_relaxation": {"source": "a calculated one from the Alexandria database", "space_group": "P4/mmm", "cell": {"a": 3.123, "c": 10.06}, "sites": [["Hf", "1a", 0, 0, 0], ["Ta", "2g", 0, 0, 0.3335], ["Ru", "1d", 0.5, 0.5, 0.5], ["Ru", "2h", 0.5, 0.5, 0.1732]]}}, "notes_on_the_results": {"notes": ["The magnetic order is undecided, since the lowest states are too close to rank with confidence."]}, "run_times": {"relaxation_and_ground_state": ["The learned potential PET-MAD, first guess at the structure, which DFT may not use (6 atoms): 13 s on 4 vCPUs (AMD EPYC).", "Our DFT code, r²SCAN single point, 18 runs: from 9 s (6 atoms, 324 k-points, light settings) to 75 s (12 atoms, 192 k-points, spin-polarised, light settings) on 4 vCPUs (Intel Xeon), summing to 7.7 min.", "Our DFT code, r²SCAN single point, 2 runs (spin-polarised): 28 s (12 atoms, 512 k-points) and 53 s (24 atoms, 128 k-points, light settings) on 16 vCPUs.", "Our DFT code, r²SCAN relaxation, 10 runs: from 8 s (6 atoms, 1,024 k-points, 5 steps) to 2.3 min (24 atoms, 96 k-points, spin-polarised, 10 steps) on 16 vCPUs, summing to 9.2 min.", "Our DFT code, r²SCAN relaxation (6 atoms, 392 k-points, 8 steps): 28 s on 4 vCPUs (Intel Xeon).", "Our DFT code, r²SCAN single point, 2 runs (12 atoms, 200 k-points, spin-polarised, light settings): 67 s to 1.9 min each on 4 vCPUs (Intel Xeon).", "Our DFT code, r²SCAN single point with band energies (6 atoms, 1,024 k-points, bands at 234 k-points, spin-polarised): 46 s on 16 vCPUs (Intel Xeon).", "Our DFT code, r²SCAN single point with density of states (6 atoms, 243 k-points, 1,944-point k-mesh for the density of states, spin-polarised): 19 s on 4 vCPUs (Intel Xeon).", "Our DFT code, r²SCAN+SOC single point with density of states (6 atoms, 243 k-points, 1,944-point k-mesh for the density of states): 32 s on 16 vCPUs (AMD EPYC).", "Together these used 3.9 vCPU-hours."]}}